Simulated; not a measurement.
{"formula": "LiSrP3O9", "space_group": "P-1", "property": "electric field gradients and quadrupole couplings", "method": {"name": "r²SCAN", "program": "dft", "known_error": "In our tests on 74 crystals, 83 quadrupole couplings of various elements lay typically 10% from the measured ones, and within 25% four times in five, though small ones can be far off."}, "notes": ["The gradients are for atoms at rest. Vzz is the tensor's principal value of largest size. A coupling is the size of eQVzz/h, for the isotope's tabulated quadrupole moment Q (Stone, IAEA, INDC(NDS)-0833, 2021). A site's number counts its element's sites in the structure's order.", "The remaining notes are on the crystal's structure and ground state.", "The gap in r²SCAN is typically 20 to 30% too narrow, by our tests."], "structure": {"cell": {"a": 6.783, "b": 7.196, "c": 7.388, "alpha": 83.48, "beta": 80.36, "gamma": 81.47}, "sites": [["Li", "2i", 0.034, 0.1754, 0.1743], ["Sr", "2i", 0.4834, 0.7721, 0.8487], ["P", "2i", 0.0878, 0.6145, 0.2166], ["P", "2i", 0.2708, 0.8445, 0.4418], ["P", "2i", 0.3501, 0.2858, 0.7668], ["O", "2i", 0.1238, 0.749, 0.0493], ["O", "2i", 0.1459, 0.3555, 0.6905], ["O", "2i", 0.1501, 0.4087, 0.2036], ["O", "2i", 0.181, 0.6715, 0.3849], ["O", "2i", 0.2082, 0.8561, 0.6434], ["O", "2i", 0.2437, 0.014, 0.3089], ["O", "2i", 0.3354, 0.1154, 0.902], ["O", "2i", 0.4329, 0.4408, 0.835], ["O", "2i", 0.4887, 0.2313, 0.5754]], "relaxed_in": "r²SCAN", "starting_structure": "a measured one from the Crystallography Open Database"}, "values": {"sites": {"Li": {"Vzz_1e21_V_per_m2": -0.086, "asymmetry": 0.66, "Vzz_axis": "at 75° to its shortest bond (to O)", "isotope": "7Li", "quadrupole_coupling_size_MHz": 0.083, "highest_NQR_line_MHz": 0.044}, "Sr": {"Vzz_1e21_V_per_m2": 7.58, "asymmetry": 0.22, "isotope": "87Sr", "quadrupole_coupling_size_MHz": 55.9, "highest_NQR_line_MHz": 9.27}, "P1": {"Vzz_1e21_V_per_m2": -8.1, "asymmetry": 0.53}, "P2": {"Vzz_1e21_V_per_m2": -8.17, "asymmetry": 0.57}, "P3": {"Vzz_1e21_V_per_m2": -6.37, "asymmetry": 0.48}, "O1": {"Vzz_1e21_V_per_m2": 8.26, "asymmetry": 0.31, "isotope": "17O", "quadrupole_coupling_size_MHz": 5.11, "highest_NQR_line_MHz": 1.51}, "O2": {"Vzz_1e21_V_per_m2": 13.7, "asymmetry": 0.41, "isotope": "17O", "quadrupole_coupling_size_MHz": 8.46, "highest_NQR_line_MHz": 2.46}, "O3": {"Vzz_1e21_V_per_m2": 8.56, "asymmetry": 0.25, "isotope": "17O", "quadrupole_coupling_size_MHz": 5.3, "highest_NQR_line_MHz": 1.57}, "O4": {"Vzz_1e21_V_per_m2": 14.3, "asymmetry": 0.22, "isotope": "17O", "quadrupole_coupling_size_MHz": 8.87, "highest_NQR_line_MHz": 2.64}, "O5": {"Vzz_1e21_V_per_m2": 8.26, "asymmetry": 0.15, "isotope": "17O", "quadrupole_coupling_size_MHz": 5.11, "highest_NQR_line_MHz": 1.53}, "O6": {"Vzz_1e21_V_per_m2": 8.12, "asymmetry": 0.16, "isotope": "17O", "quadrupole_coupling_size_MHz": 5.03, "highest_NQR_line_MHz": 1.5}, "O7": {"Vzz_1e21_V_per_m2": 7.67, "asymmetry": 0.21, "isotope": "17O", "quadrupole_coupling_size_MHz": 4.75, "highest_NQR_line_MHz": 1.41}, "O8": {"Vzz_1e21_V_per_m2": 7.76, "asymmetry": 0.19, "isotope": "17O", "quadrupole_coupling_size_MHz": 4.81, "highest_NQR_line_MHz": 1.43}, "O9": {"Vzz_1e21_V_per_m2": 12.1, "asymmetry": 0.68, "isotope": "17O", "quadrupole_coupling_size_MHz": 7.49, "highest_NQR_line_MHz": 2.09}}}, "ground_state": {"method": "r²SCAN", "program": "dft", "energy_above_hull_meV_per_atom": 0, "magnetic_order": "none"}, "run_times": {"this_property": ["r²SCAN single point with electric field gradients (28 atoms, 128 k-points): 13 s on 16 vCPUs (AMD EPYC)."]}}